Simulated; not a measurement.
{"formula": "Nb6HI11", "space_group": "Pccn", "property": "magnetic ground state among collinear orders", "method": {"name": "r²SCAN+rVV10", "program": "dft", "known_error": "On insulators without a U in our tests, it told rightly whether a magnet has a net moment or is an antiferromagnet in 124 of 135, missed measured ordered moments by 0.4 μB on average, and gave an order to 9 of 22 that really have none. Its competing phases and elements may have used any of our builds. Put on one zero, their energies agreed within 0.13 meV per atom in nine of ten, but about one magnetic run in fifty ended in another state."}, "notes": ["The moments are spins alone, and a site's is that within a sphere whose radius is about 0.4 of its atom's shortest bond. That holds only a third to three quarters of a 4d or 5d ion's spin.", "A label such as Nb1 counts that element's sites, in the structure's order.", "The values with spin–orbit coupling rest on a further run, with no atom moved and the spins started along c. All the others leave it out.", "Without a U, the gap in r²SCAN+rVV10 of a compound with moments on an open d shell can be several times too narrow."], "caution": "Some of these results are doubtful; see the notes after them.", "structure": {"cell": {"a": 11.369, "b": 15.472, "c": 13.607}, "sites": [["Nb", "8e", 0.0684, 0.5506, 0.3749], ["Nb", "8e", 0.1015, 0.1043, 0.975], ["Nb", "8e", 0.1346, 0.5496, 0.5815], ["H", "4a", 0, 0, 0], ["I", "4c", 0.25, 0.25, 0.4231], ["I", "8e", 0.0241, 0.1098, 0.7715], ["I", "8e", 0.0948, 0.7143, 0.4771], ["I", "8e", 0.1599, 0.1147, 0.1796], ["I", "8e", 0.1663, 0.6248, 0.1944], ["I", "8e", 0.1963, 0.5037, 0.9348]], "relaxed_in": "r²SCAN+rVV10", "starting_structure": "a measured one, of the deuterated compound, from the Crystallography Open Database"}, "values": {"magnetic_order": "antiferromagnetic", "kind_of_order_is_decided_in_this_method": true, "net_moment_μB_per_formula_unit": 0.0, "site_moments_μB": {"Nb1": [0.31, -0.31], "Nb3": [0.33, -0.33], "Nb2": [0.3, -0.3]}, "with_spin_orbit": {"sizes_of_spin_moments_μB": {"Nb": 0.31}}, "without_it_on_the_same_k_points": {"sizes_of_spin_moments_μB": {"Nb": 0.31}}, "list_of_orders": [{"order": "the ground state's order (spins opposed in all of the Nb1–Nb2 pairs at 2.76 Å, none of the Nb1–Nb3 pairs at 5.22 Å and all of the Nb2–Nb2 pairs at 5.65 Å)", "energy_meV_per_magnetic_atom": -3.7}, {"order": "spins opposed in all of the Nb1–Nb2 pairs at 2.76 Å, all of the Nb1–Nb3 pairs at 5.22 Å and all of the Nb2–Nb2 pairs at 5.65 Å", "energy_meV_per_magnetic_atom": -2.9}, {"order": "spins opposed in all of the Nb1–Nb2 pairs at 2.76 Å, half of the Nb1–Nb3 pairs at 5.22 Å and half of the Nb2–Nb2 pairs at 5.65 Å", "energy_meV_per_magnetic_atom": -2.8}, {"order": "parallel spins", "energy_meV_per_magnetic_atom": 0}]}, "ground_state": {"method": "r²SCAN+rVV10", "program": "dft", "energy_above_hull_meV_per_atom": 0}, "notes_on_the_results": {"notes": ["By their coarse meshes of k-points, the list's energies can be several meV off.", "The crystal's relaxation began in space group Pna2_1 with 72 atoms in the primitive cell, and ended within 0.03 Å of the higher symmetry of space group Pccn.", "Spins are opposed in all of the Nb1–Nb2 pairs at 2.78 Å and in all of the Nb2–Nb3 pairs at 2.81 Å. The pairs that I bridges at over 140° are Nb–I–Nb at 5.63 Å (152°), all opposed.", "This is the lowest state found from 86 collinear starts. The list's distances and energies, per Nb, are from rougher runs with fewer k-points, on the structure relaxed from parallel spins. With the two compared states relaxed and with the full k-points, this state lies 5.1 meV per Nb below parallel spins. The list leaves out further states, from −2.7 up."]}}